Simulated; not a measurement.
{"formula": "MoC3OS2Cl7", "space_group": "Pc", "property": "effective masses", "method": {"name": "r²SCAN+U+rVV10 without spin–orbit coupling or phonons, as the bare bands' conductivity masses, averaged over each edge's carriers at 300 K", "program": "The DFT code and BoltzTraP2 26.3.1"}, "notes": ["A carrier's mass is the harmonic mean over directions.", "The distance to the next band is the least at one k-point, among the states within 0.1 eV of the edge.", "A density-of-states mass is that of one band with both spins which would hold as many carriers.", "The moments are held in their order, which a real crystal may have lost at 300 K. Another order, even of nearly the same energy, can halve or double a heavy mass.", "Values are capped at 50 mₑ. A heavier mass is only rough, and the interpolation's noise can make it far too light.", "These masses can depend strongly on the U, and with the same U two codes differed by a quarter in one of our tests. Real carriers in such a crystal may hop as small polarons, which are left out.", "Coordinates of k are in the reciprocal axes of the conventional cell.", "The remaining notes are on the crystal's structure and ground state.", "r²SCAN+U+rVV10 can choose the wrong magnetic order, or give one to a crystal that really has none.", "A U can give moments to a compound with one d electron that really has none, as it does the metal SrVO₃, and VO₂, whose ions really pair."], "caution": "Some of these results are doubtful; see the notes after them.", "values": {"electron_mass_mₑ": 5.6, "electron_masses_by_direction_mₑ": {"at 20° from a": 3.4, "at 20° from the normal to the ab plane": 5.5, "along b": 18}, "electron_density_of_states_mass_mₑ": 4.3, "effective_density_of_conduction_states_at_300_K_per_cm3": 2.2e+20, "conduction_bottom_at": "Γ", "distance_to_the_next_conduction_band_of_its_spin_eV": 0.05, "distance_to_the_conduction_bottom_of_the_other_spin_eV": 0.0, "hole_mass_mₑ": 35, "hole_masses_by_direction_mₑ": {"at 11° from [101]": 23, "at 12° from [10−1]": 30, "along b": "over 50"}, "hole_density_of_states_mass_mₑ": 8.1, "effective_density_of_valence_states_at_300_K_per_cm3": 5.8e+20, "valence_top_at": "zone-boundary point k = (0.5, 0.5, 0)", "distance_to_the_next_valence_band_of_its_spin_eV": 0.0, "distance_to_the_valence_top_of_the_other_spin_eV": 0.41}, "structure": {"cell": {"a": 8.227, "b": 9.825, "c": 8.111, "beta": 108.6}, "sites": [["Mo", "2a", 0, 0.2311, 0], ["C", "2a", 0.3794, 0.3147, 0.6447], ["C", "2a", 0.5205, 0.3414, 0.5901], ["C", "2a", 0.5885, 0.2274, 0.5338], ["O", "2a", 0.976, 0.3606, 0.8649], ["S", "2a", 0.3149, 0.1504, 0.642], ["S", "2a", 0.498, 0.074, 0.5475], ["Cl", "2a", 0.0367, 0.3264, 0.2758], ["Cl", "2a", 0.2655, 0.4343, 0.7068], ["Cl", "2a", 0.3021, 0.1911, 0.1035], ["Cl", "2a", 0.6033, 0.4997, 0.5924], ["Cl", "2a", 0.7162, 0.1851, 0.9919], ["Cl", "2a", 0.7496, 0.2327, 0.4495], ["Cl", "2a", 0.9839, 0.0349, 0.8289]], "relaxed_in": "r²SCAN+U+rVV10 (U = 2.7 eV on Mo)", "starting_structure": "a measured one from the Crystallography Open Database"}, "ground_state": {"method": "r²SCAN+U+rVV10", "program": "dft", "energy_above_hull_meV_per_atom": 121, "magnetic_order": "ferromagnetic", "kind_of_order_is_decided_in_this_method": false}, "notes_on_the_results": {"notes": ["Holes, whose edge lies at the zone-boundary point k = (0.5, 0.5, 0): 23.2 mₑ at 11° from [101], 30.1 at 12° from [10−1] and 99 along b, with a harmonic mean of 34.7. Their density-of-states mass, that of one band with both spins which would hold as many carriers as all their valleys do, is 8.15 mₑ. At the edge's own wavevector, the next band of its spin lies 0.05 eV lower. Among the states within 0.1 eV of the edge, that vertical distance falls to zero. The other spin's edge lies about 0.41 eV lower.", "The remaining notes are on the crystal's structure and ground state.", "Its volume ends 5% smaller than in the measured structure from which it began. The calculation leaves out thermal and zero-point expansion.", "The magnetic order is undecided, since the lowest states are too close to rank with confidence.", "The gap in r²SCAN+U+rVV10 may be too narrow, but a U on Mo or W can also open a gap in a crystal that is really a metal."], "on_the_method": {"known_error": "We have no test on magnets or on crystals of molecules or on bands as narrow as its electrons' and holes', whose masses depend strongly on the functional and the U, and whose real carriers often hop as small polarons."}}, "run_times": {"this_property": ["r²SCAN+U+rVV10 single point with band energies, 4 runs (28 atoms, 60 k-points, spin-polarised): from 69 s (bands at 32 k-points) to 6.3 min (bands at 320 k-points) on 16 vCPUs, summing to 15 min.", "BoltzTraP2, band interpolation and Boltzmann transport (28 atoms, 10 bands, 152 irreducible k-points): 4 s on 4 vCPUs (AMD EPYC).", "Together these used 4.1 vCPU-hours."]}}